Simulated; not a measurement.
{"formula": "CaCo3", "space_group": "R-3m", "property": "plasma frequency and Fermi velocity", "method": {"name": "r²SCAN", "program": "The DFT code and BoltzTraP2 26.3.1", "known_error": "In our tests on 28 metals, its plasma frequencies missed the measured ones by 13% in the median and were mostly too high, most of all in the magnets Fe and FeSn, at 1.7 and 2.6 times the measured."}, "notes": ["BoltzTraP2 interpolated the bands from 968 irreducible k-points. The sums over the Fermi surface are at 300 K, without spin–orbit coupling. The plasma frequency is Drude's, unscreened. All electrons are taken to have one mean free path λ, which isn't calculated. Correlations that make electrons heavier are left out.", "These are the figures of the magnetic order that is given, and can change much with that order.", "The remaining notes are on the crystal's structure and ground state.", "r²SCAN puts the magnetic metals Cr, Fe and Co too low in energy beside many of their compounds, so one that has been made can seem unstable, most of all where that element is among its competing phases.", "r²SCAN can give a metal moments that are too large, or that the real one lacks, and can choose the wrong order."], "values": {"plasma_frequency_eV": 3.34, "rms_fermi_velocity_1e5_m_per_s": 3.42, "resistivity_times_mean_free_path_1e-16_ohm_m2": 19.4, "lowest_plasma_frequency_eV": 2.67, "highest_plasma_frequency_eV": 3.63, "resistivity_times_mean_free_path_along_best_axis_1e-16_ohm_m2": 17.0, "resistivity_times_mean_free_path_along_worst_axis_1e-16_ohm_m2": 27.1, "spin_polarisation_of_current_percent": 57}, "structure": {"cell": {"a": 5.13, "c": 23.494}, "sites": [["Ca", "3a", 0, 0, 0], ["Ca", "6c", 0, 0, 0.1428], ["Co", "3b", 0, 0, 0.5], ["Co", "6c", 0, 0, 0.3315], ["Co", "18h", 0.1701, 0.8299, 0.2531]], "relaxed_in": "r²SCAN", "starting_structure": "a calculated one from the Open Quantum Materials Database"}, "ground_state": {"method": "r²SCAN", "program": "dft", "energy_above_hull_meV_per_atom": 121, "magnetic_order": "ferromagnetic"}, "notes_on_the_results": {"notes": ["The plasma frequency is 3.63 eV in the ab plane and 2.67 along c, with a root mean square of 3.34.", "The resistivity times λ is 17.0 × 10⁻¹⁶ Ω m² in the ab plane and 27.1 along c, with a harmonic mean of 19.4.", "The mean plasma frequency is 2.96 eV for the majority spin and 1.56 eV for the minority spin, which add in squares. In these sums the two spins have 0.12 and 0.42 states per eV and atom, with root-mean-square velocities of 6.36 and 1.81 × 10⁵ m/s. With one relaxation time, the current's spin polarisation is 57%, in favour of the majority spin."]}, "run_times": {"this_property": ["r²SCAN single point with band energies, 9 runs (12 atoms, 500 k-points, spin-polarised): from 14 s (bands at 58 k-points) to 61 s (bands at 320 k-points) on 16 vCPUs (Intel Xeon), summing to 6.2 min.", "BoltzTraP2, band interpolation and Boltzmann transport, 4 runs (12 atoms): from 15 s (18 bands, 132 irreducible k-points) to 20 s (19 bands, 968 irreducible k-points) on 4 vCPUs (AMD EPYC), summing to 67 s.", "Together these used 1.7 vCPU-hours."]}}